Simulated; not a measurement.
{"formula": "Li2CeMnCl8", "space_group": "P2/m", "property": "Bader charges", "method": {"name": "r²SCAN+U+rVV10 (U = 1.7 eV on Mn), with Bader's analysis of the density", "program": "our DFT code", "known_error": "In our tests on over 100 crystals, our DFT code's and VASP's mean charges of an element differed by 0.01 e in the median, and by about 0.3 e at most, in perchlorates, where our DFT code's match a calculation with all the electrons."}, "notes": ["Sites are numbered by element in the order of the structure's list, and are given only where an element's atoms differ by 0.05 e or more.", "A Bader charge is not an oxidation state: in a salt it's usually smaller, and in an alloy it also counts how the atoms share the space.", "Our own script averages the atoms' charges, and gives any maximum of the density on a bond between two like atoms of a non-metal or metalloid to those atoms.", "The remaining notes are on the crystal's structure and ground state.", "In our tests on five chlorides and bromides, the gap in r²SCAN with a U was up to 1.5 eV too narrow.", "r²SCAN+U+rVV10 can choose the wrong magnetic order, or give one to a crystal that really has none."], "caution": "The crystal's structure or ground state is in some doubt; see the notes after the results.", "values": {"mean_charges_e": {"Li": 0.91, "Ce": 2.2, "Mn": 1.45, "Cl": -0.69}, "charges_of_unlike_sites_e": {"Cl1": -0.64, "Cl2": -0.78, "Cl3": -0.66}, "mean_basin_volumes_Å3": {"Li": 3.7, "Ce": 17.6, "Mn": 11.3, "Cl": 31.0}}, "structure": {"cell": {"a": 6.404, "b": 7.679, "c": 6.127, "beta": 108.66}, "sites": [["Li", "2i", 0, 0.2837, 0], ["Ce", "1d", 0.5, 0, 0], ["Mn", "1e", 0.5, 0.5, 0], ["Cl", "2m", 0.232, 0, 0.2392], ["Cl", "2n", 0.2531, 0.5, 0.2267], ["Cl", "4o", 0.2557, 0.2545, 0.7502]], "relaxed_in": "r²SCAN+U+rVV10 (U = 1.7 eV on Mn)", "starting_structure": "a calculated one from the Alexandria database"}, "ground_state": {"method": "r²SCAN+U+rVV10", "program": "our DFT code", "energy_above_hull_meV_per_atom": 42, "magnetic_order": "ferromagnetic", "kind_of_order_is_decided_in_this_method": false}, "notes_on_the_results": {"notes": ["The remaining notes are on the crystal's structure and ground state.", "The magnetic order is undecided, since the lowest states are too close to rank with confidence."]}, "run_times": {"this_property": ["Our DFT code, r²SCAN+U+rVV10 single point with Bader charges (12 atoms, 144 k-points, spin-polarised): 60 s on 16 vCPUs (Intel Xeon)."]}}